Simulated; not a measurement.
{"formula": "LaCoO3", "space_group": "C2/c", "property": "lattice thermal conductivity", "of": {"temperature_K": 600}, "method": {"name": "the phonons' Boltzmann equation with three-phonon, four-phonon and isotope scattering but none by spins, and wave-like tunnelling between branches, on forces from r²SCAN+U", "program": "The DFT code, phono3py 4.13 and FourPhonon 1.3, with our own scripts for the force constants", "known_error": "Our test against measurement left out runs that failed such a check."}, "notes": ["The forces are those of the antiferromagnetic state that was calculated, at 0 K. Heat that the spins carry is left out, and so is their scattering of phonons. That scattering would lower the lattice's part, above all where the spins are disordered. In our test at 300 K, MnF₂, MnO and MnTe, and NiO and Fe₂O₃ with a U, came out at 0.7 to 1.4 times their measured conductivities, but Cr₂O₃ at 3.4 times.", "An element's sites are numbered in the order in which the structure lists them.", "Wavevectors q are in the reciprocal axes of the conventional cell.", "The remaining notes are on the crystal's structure and ground state.", "In our tests on oxides, the gap in r²SCAN with a U missed measured ones by 0.5 eV on average, and was about as often too wide as too narrow.", "r²SCAN+U can choose the wrong magnetic order, or give one to a crystal that really has none."], "caution": "Some of these results are doubtful; see the notes after them.", "values": {"conductivity_W_per_m_K": null}, "structure": {"cell": {"a": 9.468, "b": 5.559, "c": 5.403, "beta": 123.43}, "sites": [["La", "4e", 0, 0.2512, 0.25], ["Co", "4c", 0.25, 0.25, 0], ["O", "4e", 0, 0.6824, 0.25], ["O", "8f", 0.2166, 0.0373, 0.6918]], "relaxed_in": "r²SCAN+U (U = 2.3 eV on Co)", "starting_structure": "a measured one from the Crystallography Open Database"}, "ground_state": {"method": "r²SCAN+U", "program": "dft", "energy_above_hull_meV_per_atom": 7, "magnetic_order": "antiferromagnetic", "kind_of_order_is_decided_in_this_method": false}, "notes_on_the_results": {"notes": ["The conductivity isn't settled, since the fitted force constants miss the cubic forces by 27.5%, where the limit is 25%. That is a failure of the fit, which in a magnet or a metal can come of the electrons changing their state as the atoms move.", "Its phonons' widths are on average 12.1% of their frequencies, where we trust this perturbation theory only up to 8%. The solution itself came to 1.73 W/(m K), as a mean over directions. That and the figures below may be far off, and count as no values. In our tests, crystals that were too anharmonic mostly came out at 0.4 to 0.9 times their measured conductivities, but CuI at 4 times. The force constants were fitted to the forces in 142 randomly displaced supercells, with Born charges found by perturbation theory with PBEsol+U, on the crystal as relaxed in that, with a U of 3.32 eV on Co.", "By direction, the solution came to 1.60 W/(m K) along a, 1.74 along b and 1.83 along c.", "The heat capacity is 3.31 MJ/(m³ K). In displacements as large as classical thermal motion's, the cubic forces are 22% of the harmonic ones. The strongest bonds set that figure, which says little of a loosely held atom. Over all the modes, most of which carry little heat, the phonons' widths are on average 12.1% of their frequencies. Four-phonon collisions make 20% of the scattering of those that carry the heat.", "Half of the heat is carried by phonons below 158 cm⁻¹, and nine tenths below 477, in a spectrum that reaches 660. Half is carried by free paths of over 0.68 nm, in modes that hold 6.9% of the heat capacity. Half is carried by phonons that are faster than 2.6 km/s, and half by those that live longer than 0.29 ps. These medians follow whichever modes still carry the heat, so more scattering can raise them.", "By frequency, in steps of 100 cm⁻¹ from zero, the shares of the heat are 44, 12, 18, 8, 11 and 6%, with 2% above 600. By branch, counted from the lowest at each wavevector, the first 6 carry 16, 21, 4, 3, 2 and 2%, and the other 24 together 52%.", "These are the 8 modes with the largest shares of the heat on this mesh of 990 wavevectors, each with its number of equivalent wavevectors, its frequency, speed and lifetime, and their joint share: branch 1 at q = (0, 0, 1/11), ×2, 17 cm⁻¹, 2.7 km/s, 12 ps, 1.2%; branch 2 at q = (0, 1/9, 1/11), ×4, 31 cm⁻¹, 3.1 km/s, 5.2 ps, 1.2%; branch 2 at q = (0, 1/9, 0), ×2, 20 cm⁻¹, 3.0 km/s, 9.8 ps, 1.2%; branch 2 at q = (1/5, 1/9, 0), ×4, 35 cm⁻¹, 3.2 km/s, 4.8 ps, 1.2%; branch 1 at q = (0, 1/9, 1/11), ×4, 28 cm⁻¹, 3.2 km/s, 4.0 ps, 1.0%; branch 2 at q = (1/5, 1/9, −1/11), ×4, 31 cm⁻¹, 3.1 km/s, 3.4 ps, 0.8%; branch 2 at q = (0, 0, 1/11), ×2, 20 cm⁻¹, 3.1 km/s, 5.9 ps, 0.8%; branch 2 at q = (1/5, 0, 0), ×2, 27 cm⁻¹, 3.1 km/s, 5.1 ps, 0.7%. The modes nearest Γ also stand for the longer waves that the mesh misses, so their shares, and those of the lowest frequencies, depend on the mesh. The four-phonon rates are sampled at random, so the lifetime and share of a mode that is scattered mostly that way can be far off.", "It would be 25% higher without four-phonon scattering, the same with one isotope of each element, and 1% lower by relaxation times, which treat every collision as resisting the flow. Tunnelling between modes gives 48% of it, or 0.83 W/(m K), which is left out of the shares of the heat above. Our own correction for the longest sound waves, which phono3py's mesh samples poorly, gives 3% of the conductivity. In grains of 100 nm, whose walls scatter every phonon, it is 1.70 W/(m K), or 98% as much. Of the heat in those grains, tunnelling aside, half is carried below 170 cm⁻¹ and nine tenths below 481, and the lowest three branches carry 39%. With the bulk crystal's tunnelling, the conductivity within such a grain is 1.57 W/(m K) along a, 1.70 along b and 1.80 along c. Tunnelling isn't calculated again for the mean values without four-phonon scattering, with one isotope of each element and in grains, but is held at 0.83 W/(m K).", "By the fitted force constants, the lowest optical mode at Γ is 48 cm⁻¹, with 82% of its kinetic energy on O (43% on O1 and 40% on O2) and 18% on La; and the lowest mode of the waves that double the cell, at the zone-boundary point q = (1, 0, 0), is 58 cm⁻¹, moving the atoms mostly along c, with 79% of its kinetic energy on La and 21% on O (20% on O2).", "At 600 K its phonons are strongly damped. Heat then also shifts their frequencies, which is left out, and can change the value by a third or more.", "A separate calculation of its harmonic spectrum, by frozen waves, found no imaginary mode at its own wavevectors.", "The remaining notes are on the crystal's structure and ground state.", "Its volume ends 7% larger than in the measured structure from which it began, which is beyond the usual error.", "The crystal lies 7 meV per atom above another structure of this formula, one from the Materials Project in space group R-3c."]}, "run_times": {"this_property": ["Drawing of randomly displaced supercells: 2 s on 4 vCPUs (AMD EPYC).", "r²SCAN+U single point, 142 runs (spin-polarised): from 22 s (30 atoms, 18 k-points) to 5.6 min (50 atoms, 18 k-points) on 16 vCPUs (AMD EPYC), summing to 2.3 h.", "r²SCAN+U single point, 4 runs (30 atoms, 12 k-points, spin-polarised): 54 to 85 s each on 4 vCPUs (AMD EPYC), summing to 4.3 min.", "PBEsol+U single point, 4 runs (10 atoms, spin-polarised): from 13 s (48 k-points, light settings) to 16 s (72 k-points) on 4 vCPUs (AMD EPYC), summing to 57 s.", "PBEsol+U search for the lowest filling of the orbitals, 2 runs (10 atoms, 3×3×3 k-mesh, spin-polarised, light settings): 11 to 47 s each on 4 vCPUs (AMD EPYC).", "PBEsol+U relaxation, 2 runs (10 atoms, spin-polarised): 17 s (7×7×7 k-mesh, 2 steps) and 23 s (72 k-points, 12 steps) on 16 vCPUs (AMD EPYC).", "PBEsol+U single point with band energies, 2 runs (10 atoms, 7×7×7 k-mesh, spin-polarised): 19 s (bands at 65 k-points) and 22 s (bands at 248 k-points) on 16 vCPUs (AMD EPYC).", "PBEsol+U DFPT permittivity and Born charges with their ground state (10 atoms, 192 k-points, 384-point k-mesh for the field's response in a reduced basis, 4,800-point k-mesh for the sum of the electric susceptibility, spin-polarised): 7.4 min on 16 vCPUs (AMD EPYC).", "phono3py and FourPhonon, phonon Boltzmann transport with three-phonon scattering and randomly sampled four-phonon processes, after a fit of force constants to given forces (10 atoms, 990 three-phonon q-points): 5.0 min on 16 vCPUs (Intel Xeon).", "Together these used 40 vCPU-hours."]}}